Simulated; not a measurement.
{"formula": "ZrRhGa", "space_group": "P-62m", "property": "electron–phonon coupling and superconductivity", "method": {"name": "An attempt at harmonic phonons and their coupling to the electrons by linear response in r²SCAN, without spin–orbit coupling", "program": "dft", "known_error": "In our tests, several metals that have been made had an imaginary phonon in PBEsol, and of the 48 that didn't, three had one in r²SCAN."}, "structure": {"cell": {"a": 7.169, "c": 3.423}, "sites": [["Zr", "3f", 0.3995, 0, 0], ["Rh", "1a", 0, 0, 0], ["Rh", "2d", "1/3", "2/3", 0.5], ["Ga", "3g", 0.7331, 0, 0.5]], "relaxed_in": "r²SCAN", "starting_structure": "a calculated one from the Materials Project"}, "values": {"electron_phonon_coupling_lambda": null, "superconducting_temperature_K": null}, "ground_state": {"method": "r²SCAN", "program": "dft", "energy_above_hull_meV_per_atom": 0, "magnetic_order": "none"}, "notes_on_the_results": {"notes": ["No value is given. In r²SCAN it has an imaginary harmonic phonon, of 7.5i meV at q = (0.5, 0, 0.5) in the reciprocal axes of the cell that is given. The crystal may distort, or be held by its atoms' own motion, or the functional may be wrong. In that phonon, Rh has 65% of the atoms' mean square displacement and Ga 33%. That displacement is 65% along c and 35% in the plane of a and b. Of the mean square motion between Rh and its nearest neighbours (Ga and Zr), 11% is along the bonds and the rest across them. For the linear response, the crystal was first relaxed again in r²SCAN, where its volume is 0.2% smaller and its cell's proportions change by 3%."]}, "run_times": {"this_property": ["r²SCAN single point, 2 runs (9 atoms): 7 s (112 k-points) and 21 s (735 k-points) on 4 vCPUs (AMD EPYC).", "r²SCAN relaxation (9 atoms, 297 k-points, 5 steps): 21 s on 4 vCPUs (AMD EPYC).", "r²SCAN DFPT electron–phonon coupling with its ground state, Boltzmann resistivity and Eliashberg equations, stopped early after an imaginary phonon (9 atoms, 128 k-points, 16-point q-mesh): 3.5 min on 60 vCPUs (Intel Xeon).", "Together these used 3.5 vCPU-hours."]}}